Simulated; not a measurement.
{"formula": "ZrTe6Cl6", "space_group": "Pbcm", "property": "effective masses", "method": {"name": "r²SCAN+rVV10 without spin–orbit coupling or phonons, as the bare bands' conductivity masses, averaged over each edge's carriers at 300 K", "program": "The DFT code and BoltzTraP2 26.3.1", "known_error": "In our tests against HSE06 with spin–orbit coupling, r²SCAN's mean masses were 8% off for the electrons of 12 semiconductors and 13% off for the holes of nine, which were mostly too light."}, "notes": ["A carrier's mass is the harmonic mean over directions.", "The distance to the next band is the least at one k-point, among the states within 0.1 eV of the edge.", "Spin–orbit coupling on its heavy atoms can change the masses markedly.", "Coordinates of k are in the reciprocal axes of the conventional cell.", "The remaining notes are on the crystal's structure and ground state.", "The gap in r²SCAN+rVV10 is typically 20 to 30% too narrow, by our tests."], "values": {"electron_mass_mₑ": 1.6, "electron_masses_by_direction_mₑ": {"along c": 0.69, "along a": 3.7, "along b": 6.1}, "electron_density_of_states_mass_mₑ": 5.1, "effective_density_of_conduction_states_at_300_K_per_cm3": 2.9e+20, "conduction_bottom_at": "near k = (0.01, 0.37, 0.17)", "distance_to_the_next_conduction_band_eV": 0.0, "hole_mass_mₑ": 2.2, "hole_masses_by_direction_mₑ": {"along c": 0.91, "along a": 4.9, "along b": 20}, "hole_density_of_states_mass_mₑ": 4.2, "effective_density_of_valence_states_at_300_K_per_cm3": 2.2e+20, "valence_top_at": "Γ", "distance_to_the_next_valence_band_eV": 0.0}, "structure": {"cell": {"a": 10.952, "b": 10.947, "c": 13.171}, "sites": [["Zr", "4d", 0.2372, 0.2017, 0.25], ["Te", "4c", 0.5167, 0.25, 0], ["Te", "4d", 0.2296, 0.7636, 0.25], ["Te", "8e", 0.1138, 0.6297, 0.5251], ["Te", "8e", 0.3203, 0.5988, 0.1011], ["Cl", "4d", 0.0668, 0.0566, 0.25], ["Cl", "4d", 0.4135, 0.3379, 0.25], ["Cl", "8e", 0.1428, 0.1695, 0.6173], ["Cl", "8e", 0.3426, 0.0739, 0.1187]], "relaxed_in": "r²SCAN+rVV10", "starting_structure": "a measured one from the Crystallography Open Database"}, "ground_state": {"method": "r²SCAN+rVV10", "program": "dft", "energy_above_hull_meV_per_atom": 0, "magnetic_order": "none"}, "run_times": {"this_property": ["r²SCAN+rVV10 single point with band energies, 7 runs (52 atoms, 8 k-points): from 17 s (bands at 12 k-points) to 14 min (bands at 320 k-points) on 16 vCPUs, summing to 38 min.", "BoltzTraP2, band interpolation and Boltzmann transport (52 atoms, 16 bands, 552 irreducible k-points): 4 s on 4 vCPUs (AMD EPYC).", "Together these used 10 vCPU-hours."]}}